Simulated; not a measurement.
{"formula": "LaRh6Ge4", "space_group": "P-6m2", "property": "relaxed structure and formation energy", "method": {"name": "r²SCAN", "program": "dft", "known_error": "On alloys and other crystals with few anions or none in our tests, it missed measured formation enthalpies by 0.05 eV per atom and volumes by 1.5% on average."}, "notes": ["A learned potential took the relaxation's first steps, and DFT finished it. No distortion of lower symmetry was looked for, except any that an order of spins or orbitals brings, so the crystal may be unstable against one.", "The hull is built from a list of measured and predicted phases of these elements, in the same method. Most of those were relaxed by a learned potential and then loosely by DFT, which in a few left the potential's cell as it was.", "In our tests the cohesive energies of 22 transition metals missed by 0.4 eV per atom on average, and a compound carries its elements' errors in proportion.", "The states at the Fermi level are averaged over about 0.1 eV.", "A label such as Rh1 counts that element's sites, in the structure's order.", "The formation energy is relative to double hcp La, fcc Rh and diamond Ge.", "Our list of phases has no other structure of this formula, so none was compared."], "values": {"formation_energy_eV_per_atom": -0.785, "energy_above_hull_meV_per_atom": 0, "cohesive_energy_eV_per_atom": 5.52, "band_gap_eV": 0.0, "states_at_fermi_level_per_eV_per_atom": 0.34, "unenhanced_sommerfeld_coefficient_mJ_per_K2_per_mol_of_atoms": 0.81, "density_g_per_cm3": 10.04, "volume_Å3_per_atom": 15.74, "magnetic_order": "none", "dimensions_of_bonding": 3, "is_polar": false, "nearest_neighbours_Å": {"Rh–Ge": 2.48, "La–Ge": 3.15}, "neighbours": {"La": "6 Ge at 3.15 Å, 12 Rh (6 at 3.17 and 6 at 3.61 Å) and 2 La at 3.88 Å", "Rh1": "5 Ge (1 at 2.48 and 4 at 2.55 Å), 6 Rh (2 at 2.88 and 4 at 2.92 Å) and 2 La at 3.61 Å", "Rh2": "4 Ge (2 at 2.49 and 2 at 2.54 Å), 6 Rh (2 at 2.84 and 4 at 2.92 Å) and 2 La at 3.17 Å", "Ge1": "9 Rh (3 at 2.48 and 6 at 2.54 Å) [tricapped trigonal prism]", "Ge2": "6 Rh (2 at 2.49 and 4 at 2.55 Å), 2 Ge at 2.87 Å and 2 La at 3.15 Å"}, "lowest_mixture_of_other_formulas": [{"formula": "La2Rh12Ge7", "space_group": "P-3", "share_of_atoms": 0.636, "formation_energy_eV_per_atom": -0.749, "structure_is_from": "Alexandria"}, {"formula": "RhGe", "space_group": "Pnma", "share_of_atoms": 0.182, "formation_energy_eV_per_atom": -0.558, "structure_is_from": "the Materials Project"}, {"formula": "LaRh3Ge2", "space_group": "Imma", "share_of_atoms": 0.182, "formation_energy_eV_per_atom": -0.911, "structure_is_by_analogy": true}], "energy_above_that_mixture_meV_per_atom": -41}, "structure": {"cell": {"a": 7.175, "c": 3.883}, "sites": [["La", "1a", 0, 0, 0], ["Rh", "3j", 0.5329, 0.4671, 0], ["Rh", "3k", 0.2013, 0.7987, 0.5], ["Ge", "1c", "1/3", "2/3", 0], ["Ge", "3k", 0.7999, 0.2001, 0.5]], "relaxed_in": "r²SCAN", "before_relaxation": {"source": "a calculated one from the Materials Project", "space_group": "P-6m2", "cell": {"a": 7.178, "c": 3.887}, "sites": [["La", "1a", 0, 0, 0], ["Rh", "3j", 0.5329, 0.4671, 0], ["Rh", "3k", 0.2013, 0.7987, 0.5], ["Ge", "1c", "1/3", "2/3", 0], ["Ge", "3k", 0.7999, 0.2001, 0.5]]}}, "notes_on_the_results": {"notes": ["The relaxed crystal is itself among the listed phases, one from the Materials Project, and the Materials Project or the COD lists a sample in its space group.", "No lower state came from starting with parallel spins."]}, "run_times": {"relaxation_and_ground_state": ["r²SCAN single point, 5 runs (11 atoms): from 10 s (225 k-points, light settings) to 53 s (225 k-points, spin-polarised, light settings) on 4 vCPUs (AMD EPYC), summing to 2.5 min.", "r²SCAN relaxation (11 atoms, 270 k-points, 5 steps): 22 s on 16 vCPUs (AMD EPYC).", "r²SCAN single point with band energies (11 atoms, 360 k-points, bands at 128 k-points): 13 s on 16 vCPUs (AMD EPYC).", "Together these used 19 vCPU-minutes."]}}